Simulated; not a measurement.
{"formula": "NiRhZn2", "space_group": "P4/mmm", "property": "optical response and colour of a metal", "method": {"name": "r²SCAN", "program": "dft", "known_error": "In our tests on 21 metals, its reflectance near 633 nm missed the measured one by 4 percentage points in the median, but by 19 to 28 in copper, TiN and AuAl₂, and in an earlier test by 38 in VN."}, "notes": ["The spectrum is that of independent particles, without local fields or spin–orbit coupling. The free electrons' damping isn't calculated, but taken as 0.1 eV. The transitions between bands are smeared by 0.1 eV, and their lifetimes, which would smooth peaks and dips, are left out.", "A reflectance is a flat surface's at normal incidence, and the colour is that of its mirror reflection in daylight. They and ε are means over polarisations. The film is free-standing and has that mean ε, and the sunlight is AM1.5G. The sphere is far smaller than the wavelength, and a value for a range is a mean over photon energy.", "The lowest plasmon is taken as the first energy at which ε₁ rises through zero with an ε₂ under 2, or under 5 if that zero is sharp. The strongest peak of energy loss can lie far higher. Over 8 eV ε₁ often grazes zero, so the plasmon can be many eV wide, and another zero could have counted. Its energy hasn't been tested against measurement."], "structure": {"cell": {"a": 4.074, "c": 3.016}, "sites": [["Ni", "1a", 0, 0, 0], ["Rh", "1c", 0.5, 0.5, 0], ["Zn", "2e", 0, 0.5, 0.5]], "relaxed_in": "r²SCAN", "starting_structure": "a calculated one from the Open Quantum Materials Database"}, "values": {"unscreened_plasma_energy_of_free_electrons_eV": 5.31, "least_unscreened_plasma_energy_over_polarisations_eV": 5.2, "polarisation_of_plasmon_and_onset": "none, as they are those of the mean ε", "lowest_plasmon_eV": 13.49, "interband_onset_eV": null, "reflectance_percent": {"450 nm": 55, "550 nm": 57, "633 nm": 58, "650 nm": 59}, "permittivity_at_633_nm": {"ε1": -4.3, "ε2": 20}, "interband_ε2": {"0.5 eV": 28, "0.75 eV": 29, "1 eV": 27, "1.25 eV": 24, "1.5 eV": 23, "2 eV": 19, "3 eV": 9.0, "5 eV": 11}, "plasmonic_quality_−ε1/ε2_at_633_nm": 0.21, "colour_CIELAB": {"L*": 80, "a*": 0, "b*": 2, "C*": 2}, "sunlight_absorbed_by_an_opaque_piece_percent": 39, "daylight_through_a_10_nm_film_percent": 25, "width_of_hyperbolic_range_eV": 0.0, "absorption_of_a_small_sphere_in_water_um2_per_um3": {"400 to 700 nm": 20, "700 to 1350 nm": 5.7}, "mean_interband_ε2_from_800_to_2500_nm": 26}, "ground_state": {"method": "r²SCAN", "program": "dft", "energy_above_hull_meV_per_atom": 0, "magnetic_order": "none"}, "notes_on_the_results": {"notes": ["The free electrons' plasma energy is 5.31 eV (5.4 across c and 5.2 along c). The mean ε₁ first rises through zero at 3.81 eV, but with an ε₂ of 5.6 that is too damped to count as a plasmon. The lowest zero that is sharp, or has little loss, is the plasmon at 13.49 eV.", "Up to 8 eV, the mean ε₂ of the transitions between bands has a local peak of 12 at 5.0 eV. It is already over 1 at 0.3 eV, the lowest energy that is looked at, so no onset is given. A clear window, in which it stays under 1 just above the plasmon, is looked for only where the plasmon lies under 5 eV.", "Between 0.5 and 5 eV, a small sphere of it in water absorbs with its most prominent peak at 3.70 eV, where its cross-section for each volume is 53 μm² per μm³ and ε is −1.0 + 5.9i for the polarisation that absorbs most. The sphere's plasmon needs ε₁ near −3.5 and a small ε₂.", "From 3.63 eV to 3.91 eV, ε₁ is negative for one polarisation and positive for another, and that is the widest of several such stretches. But to count as hyperbolic it has to be larger in size than ε₂ in both, and no such range is 0.05 eV wide. Within that stretch it comes nearest at 3.76 eV, where ε is −0.75 + 5.7i across c and 0.75 + 5.9i along c."]}, "run_times": {"this_property": ["r²SCAN single point with independent-particle optics (4 atoms, 1,134 k-points, 27 empty bands): 4.3 min on 4 vCPUs (AMD EPYC)."]}}